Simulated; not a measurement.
{"formula": "YAg3P2S8", "space_group": "C2/c", "property": "Seebeck coefficient against doping and temperature", "of": {"carriers": "holes"}, "method": {"name": "Boltzmann equation at a constant relaxation time, on r²SCAN's bands with spin–orbit coupling", "program": "The DFT code and BoltzTraP2 26.3.1", "known_error": "In our only tests with gaps over 1 eV in r²SCAN, on three oxides and TiCoSb, whose gaps reach 2.2 eV, it fell short of all 14 measured coefficients, typically by a third."}, "notes": ["BoltzTraP2 interpolated the bands from 237 k-points that symmetry leaves distinct, and misses further points near the edges by about 2 meV.", "Each mass is that of one parabolic band with as many holes and the same conductivity or Seebeck coefficient.", "The values without an axis are for grains of all orientations side by side. In so low a symmetry the axes are the conductivity's principal ones, which are found anew at each doping and temperature.", "While one sign of carrier conducts, the coefficient depends on how the relaxation time changes with energy, and not on its length. The second set of values has scattering in proportion to the density of states, which in doped crystals missed measurements by more, nearly always falling short, and sometimes had the wrong sign.", "Doping only moves the Fermi level in the static crystal's bands, which is crude at 10²¹ per cm³. Phonon drag and polarons are left out, and whether the crystal can be so doped or so heated isn't calculated.", "The remaining notes are on the crystal's structure and ground state.", "r²SCAN puts Cu's and Ag's filled d levels too high, so such a compound's gap is typically 0.6 to 1.1 eV too narrow, and can close."], "caution": "Some of these results are doubtful; see the notes after them.", "values": {"net_doping_per_cm3": [1e+18, 1e+19, 1e+20, 1e+21], "seebeck_coefficient_microvolt_per_K": {"300 K": [687, 489, 290, 92], "600 K": [744, 546, 348, 153], "900 K": [779, 580, 382, 186]}, "seebeck_coefficient_with_scattering_by_density_of_states_microvolt_per_K": {"300 K": [663, 465, 271, 104], "600 K": [757, 559, 362, 177], "900 K": [796, 597, 399, 203]}, "seebeck_coefficient_by_axis_microvolt_per_K": {"best conducting": {"300 K": [681, 482, 284, 94], "600 K": [742, 544, 346, 150], "900 K": [773, 574, 376, 177]}, "second": {"300 K": [690, 491, 293, 80], "600 K": [729, 531, 332, 131], "900 K": [759, 561, 362, 165]}, "third": {"300 K": [704, 506, 309, 119], "600 K": [789, 590, 393, 204], "900 K": [831, 632, 434, 238]}}, "conductivity_over_relaxation_time_1e18_per_ohm_m_s": {"300 K": [0.0068, 0.068, 0.66, 5.0], "600 K": [0.0047, 0.047, 0.46, 4.0], "900 K": [0.0039, 0.039, 0.39, 3.6]}, "conductivity_over_relaxation_time_by_axis_1e18_per_ohm_m_s": {"best conducting": {"300 K": [0.0098, 0.098, 0.95, 7.2], "600 K": [0.0066, 0.066, 0.65, 5.6], "900 K": [0.0055, 0.055, 0.54, 4.9]}, "second": {"300 K": [0.0082, 0.081, 0.79, 5.9], "600 K": [0.0054, 0.054, 0.53, 4.2], "900 K": [0.0042, 0.042, 0.41, 3.6]}, "third": {"300 K": [0.0024, 0.023, 0.23, 1.9], "600 K": [0.0021, 0.021, 0.2, 2.0], "900 K": [0.0022, 0.022, 0.22, 2.3]}}, "fermi_level_below_the_valence_band_top_eV": {"300 K": [-0.16, -0.1, -0.04, 0.04], "600 K": [-0.36, -0.24, -0.12, 0.02], "900 K": [-0.57, -0.4, -0.22, -0.02]}, "conductivity_mass_in_electron_masses": {"300 K": [4.2, 4.2, 4.3, 5.6], "600 K": [6.0, 6.0, 6.1, 7.1], "900 K": [7.1, 7.1, 7.2, 7.8]}, "seebeck_mass_in_electron_masses": {"300 K": [4.5, 4.5, 4.4, 3.2], "600 K": [3.5, 3.5, 3.4, 3.1], "900 K": [3.0, 3.0, 3.0, 2.8]}, "highest_power_factor_over_relaxation_time_1e10_W_per_m_K2_s": {"300 K": 7.1, "600 K": 9.6, "900 K": 12}, "doping_at_that_power_factor_per_cm3": {"300 K": 3e+20, "600 K": 7e+20, "900 K": 1e+21}, "seebeck_coefficient_at_that_power_factor_microvolt_per_K": {"300 K": 188, "600 K": 187, "900 K": 186}, "gap_of_these_bands_eV": 2.27}, "structure": {"cell": {"a": 17.012, "b": 9.281, "c": 9.454, "beta": 123.32}, "sites": [["Ag", "4e", 0, 0.0681, 0.25], ["Ag", "8f", 0.151, 0.1138, 0.7749], ["Y", "4e", 0, 0.4672, 0.25], ["P", "8f", 0.098, 0.2575, 0.0679], ["S", "8f", 0.0419, 0.3224, 0.5803], ["S", "8f", 0.1251, 0.0527, 0.0235], ["S", "8f", 0.1346, 0.2636, 0.3123], ["S", "8f", 0.1684, 0.4057, 0.0195]], "relaxed_in": "r²SCAN", "starting_structure": "a calculated one from the Materials Project"}, "ground_state": {"method": "r²SCAN", "program": "dft", "energy_above_hull_meV_per_atom": 0, "magnetic_order": "none"}, "notes_on_the_results": {"notes": ["The bands have a gap of 2.27 eV, against a gap of 2.28 eV without spin–orbit coupling.", "Within 0.3 eV of their top, the valence bands have maxima at the zone-boundary point k = (0.5, 0.5, −0.5) (2 valleys), at a point near k = (0, 0.4, 0.5) (2 valleys, 0.10 eV lower) and at Γ (one valley, 0.20 eV lower). Here k is in the reciprocal axes of the conventional cell. Valleys with a barrier of under 15 meV between them count as one.", "The highest power factor is sought among the dopings of 10¹⁷ to 10²¹ per cm³ that give the coefficient the carriers' own sign, and leave the Fermi level within 0.5 eV of the gap. At 900 K it is still rising at one of those limits."]}, "run_times": {"this_property": ["r²SCAN+SOC single point with band energies, 4 runs (28 atoms, 16 k-points): from 21 s (bands at 23 k-points) to 74 s (bands at 93 k-points) on 16 vCPUs (AMD EPYC), summing to 3.6 min.", "BoltzTraP2, band interpolation and Boltzmann transport (28 atoms, 22 bands, 237 irreducible k-points): 6 s on 4 vCPUs (AMD EPYC).", "BoltzTraP2, band interpolation and search for valleys (28 atoms, 22 bands, 237 irreducible k-points): 3 s on 4 vCPUs (AMD EPYC).", "Together these used 59 vCPU-minutes."]}}